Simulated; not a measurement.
{"material": "amorphous Zr₅₄Hf₃₈Ba₈ oxynitride with 50% N", "nominal_atomic_percent": {"Ba": 3.15, "Hf": 14.98, "N": 30.28, "O": 30.28, "Zr": 21.29}, "how_its_cells_were_made": "The learned potential PET-MAD-S 1.6 cooled 6 melts of about 99 atoms (starting temperature 4300 to 4500 K) at 95 to 290 K/ps, with its pressure corrected to DFT's, to 45% of their starting temperature, and then to 300 K in a few ps. VASP, in r²SCAN+rVV10 without spin, then relaxed each glass's atoms and volume at 0 K. Springs kept the hot anions from pairing. So fast a quench leaves more disorder than a real glass has, and the composition may really crystallise or unmix.", "cell": "Number 4 of 6. One cell's values scatter about the glass's.", "atoms_in_the_cell": {"Ba": 3, "Hf": 15, "N": 30, "O": 30, "Zr": 21}, "structure": {"method": "A learned potential's quench, last relaxed in r²SCAN+rVV10 by our DFT code.", "cubic_cell_side_angstrom": 11.086, "positions_angstrom": {"Ba": [[4.24, 0.42, 7.06], [7.61, 8.66, 3.58], [2.65, 9.01, 3.73]], "Hf": [[5.41, 0.07, 3.7], [3.22, 7.03, 0.45], [1.71, 5.05, 4.42], [7.86, 5.13, 5.59], [7.77, 2.31, 3.72], [9.26, 4.4, 8.34], [10.46, 10.95, 3.76], [5.14, 0.32, 0.39], [5.39, 8.04, 6.32], [9.46, 7.55, 8.82], [2.25, 7.13, 7.55], [5.13, 5.86, 3.25], [8.69, 5.39, 2.53], [10.44, 2.25, 5.89], [2.83, 3.5, 1.12]], "N": [[9.94, 0.86, 7.45], [8.6, 7.48, 1.35], [9.77, 1.8, 4.03], [9.31, 5.71, 9.95], [1.92, 1.68, 8.48], [6.41, 1.85, 10.83], [6.32, 3.61, 4.88], [4.5, 4.09, 2.25], [6.13, 9.44, 7.68], [10.45, 5.17, 1.51], [7.63, 7.95, 9.68], [6.18, 6.46, 5.15], [0.12, 3.85, 8.56], [4.24, 10.67, 9.76], [1.66, 3.54, 2.91], [6.76, 5.49, 1.88], [3.07, 5.14, 10.9], [3.72, 1.04, 4.3], [0.68, 0.83, 2.45], [1.11, 3.33, 5.59], [10.48, 1.63, 0.15], [9.4, 9.03, 7.31], [3.71, 5.08, 4.66], [8.35, 2.96, 1.72], [3.49, 1.69, 0.5], [3.08, 5.29, 7.73], [0.68, 0.4, 5.27], [9.09, 6.63, 4.28], [1.14, 7.18, 0.43], [3.19, 7.79, 9.54]], "O": [[0.54, 10.89, 9.71], [3.86, 3.01, 6.23], [5.28, 6.69, 7.89], [5.3, 9.46, 4.8], [8.4, 10.91, 9.79], [9.14, 6.23, 7.13], [5.94, 1.87, 2.68], [10.55, 9.25, 5.0], [10.23, 8.83, 10.41], [6.34, 4.53, 10.37], [5.33, 6.94, 10.76], [0.97, 3.54, 0.24], [0.96, 6.41, 6.05], [10.83, 9.35, 2.35], [4.04, 7.24, 2.35], [4.74, 3.53, 8.56], [8.91, 10.85, 1.37], [1.06, 6.79, 3.45], [9.16, 3.64, 6.43], [6.99, 4.45, 7.5], [6.31, 9.71, 0.08], [8.67, 2.74, 9.38], [3.41, 8.07, 6.2], [6.74, 1.2, 7.68], [8.7, 4.15, 4.05], [1.91, 9.95, 0.39], [4.78, 10.34, 2.09], [7.42, 0.28, 4.18], [0.49, 6.96, 8.88], [1.41, 9.17, 7.78]], "Zr": [[10.91, 7.31, 1.95], [10.26, 7.36, 5.71], [1.23, 8.77, 9.87], [1.78, 1.71, 4.05], [10.89, 1.77, 9.13], [4.49, 5.43, 9.43], [6.21, 3.53, 1.17], [2.06, 3.47, 7.48], [2.55, 0.59, 10.16], [8.42, 1.43, 0.17], [5.38, 8.75, 9.51], [6.56, 2.77, 8.89], [11.06, 10.29, 6.89], [7.42, 6.3, 10.95], [0.03, 10.8, 0.8], [8.32, 9.2, 0.13], [7.93, 10.6, 7.9], [4.92, 4.76, 6.55], [0.33, 5.33, 10.57], [4.54, 3.04, 4.14], [10.76, 2.94, 1.81]]}}, "density": {"method": "The volume that VASP's r²SCAN+rVV10 gave after the learned potential's quench.", "known_error": "It was 4% from the measured density (root mean square) in 45 oxide glasses and dense films.", "g_per_cm3": 7.2}, "thermal_conductivity": {"method": "Calculated by the harmonic theory of Allen and Feldman, in r²SCAN+rVV10 without spin, by our plane-wave PAW DFT code. That relaxed the cell's atoms again at its volume, to 0.003 eV/Å, and found its force constants by perturbation theory, at 500 eV and Γ. They were interpolated to 4×4×4 wavevectors, with the long-ranged forces of the Born charges. A mode's diffusivity sums its couplings to the others by the heat flux, and we gave that sum's delta function a Gaussian's standard deviation of 1.1 meV, which is four spacings of the lower half of the modes. The modes have Bose–Einstein statistics, and the structure is frozen at every temperature. Anharmonicity, the long free paths of sound waves, any electrons' heat and a film's interfaces are left out.", "known_error": "It usually reads low, and it failed its check on films. For about 55 bulk oxide glasses at room temperature, it gave a median 0.8 of the measured value, and 0.65 to 1.1 for eight in ten. About a quarter of those were measured as diffusivities, which we multiplied by our own heat capacities. For 19 oxide and nitride films the median was 0.8 too, but that range was 0.5 to 1.6, and it predicted the changes between one laboratory's films no better than assuming none. In–Zn and In–Ga–Zn oxides read 0.45 to 0.75, and no oxide of Hf or Zr could be checked. Other temperatures are nearly unchecked, and the cold values can be much lower still, as Si₃N₄'s was at 100 K.", "cautions": ["Some of these results are doubtful; see the notes after them."], "at_300_k_w_per_m_k": 0.84, "along_x_y_and_z_at_300_k_w_per_m_k": [0.81, 0.908, 0.803], "by_temperature_w_per_m_k": {"100 K": 0.434, "150 K": 0.587, "200 K": 0.7, "250 K": 0.782, "300 K": 0.84, "400 K": 0.913, "500 K": 0.953, "600 K": 0.977}, "notes_on_the_results": {"cautions": ["In this cell, some interpolated modes away from Γ are imaginary, and are left out."]}}, "dielectric_response": {"method": "Perturbation theory in r²SCAN+rVV10 by our DFT code, on a shifted 2×2×2 mesh, with the ions' part from the harmonic modes at Γ. One soft mode can dominate that part in a cell.", "known_error": "These weren't themselves checked against measurements. In 356 oxide cells both constants were a median 2% above those of a method in VASP, whose static constant erred by about 25% against measured oxides. That one was 1.6 to 1.8 times too high for five of nine films with much La or Zr, and only 0.4 to 0.6 of the four highest measured constants, those of Nb₂O₅, SrTa₂O₆, LaLuO₃ and a bismuth borate.", "electronic_dielectric_constant": 6.11, "static_dielectric_constant": 26.7, "mean_born_charges_e": {"Ba": 2.87, "Hf": 4.75, "N": -3.34, "O": -2.75, "Zr": 4.9}}, "notes_on_the_results": {"remarks": ["1 of the 6 melts showed Bragg peaks at first, and ended amorphous only when cooled again, faster."]}, "run_times": ["r²SCAN+rVV10 relaxation, perturbation theory with a field and Allen–Feldman sums in our DFT code (99 atoms): 700 s on 16 vCPUs (AMD EPYC)."]}